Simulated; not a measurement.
{"formula": "Cs2SnBr6", "space_group": "Fm-3m", "property": "the band gap as a Kohn–Sham gap plus an explicit derivative discontinuity", "method": {"name": "the GLLB-SC potential, starting from the crystal as relaxed in r²SCAN+rVV10", "program": "GPAW 26.7.0", "run_in": "GLLB-SC", "in_general": "Kuisma and colleagues' potential (2010) models exact exchange, and jumps when an electron is added. It runs self-consistently on the ground state's structure, in any antiferromagnetic order, without spin–orbit coupling. Against measured gaps (Tran and Blaha's list, 2017), at measured cells, ours err by 0.35 eV without bias for 29 common s–p semiconductors. They average 0.8 eV too high for 19 wide-gap insulators, and 0.9 too low for four copper(I) compounds. GPAW gives the levels and the discontinuity, and our own scripts find the band edges. Any check in JDFTx uses pseudopotentials from an atomic solver of our own, since it can't read GPAW's files."}, "structure": {"cell": {"a": 10.778}, "sites": [["Cs", "8c", 0.25, 0.25, 0.25], ["Sn", "4a", 0, 0, 0], ["Br", "24e", 0.2434, 0, 0]], "relaxed_in": "r²SCAN+rVV10", "starting_structure": "a calculated one from the Materials Project"}, "values": {"band_gap_in_GLLB-SC_in_eV": 2.84, "excess_of_the_least_direct_gap_over_the_band_gap_in_GLLB-SC_in_eV": 0}, "notes_on_the_results": {"notes": ["Band gap in GLLB-SC, by GPAW, on the structure that r²SCAN+rVV10 gave: 2.84 eV, direct, at Γ.", "The Kohn–Sham levels lie 1.94 eV apart, and the derivative discontinuity raises the empty ones by 0.91 eV.", "Band gap in r²SCAN+rVV10 itself, by our DFT code in the ground state: 1.66 eV, direct, at Γ."]}, "run_times": {"this_calculation": ["GPAW, GLLB-SC ground state and band-edge search (9 atoms, 3×3×3 k-mesh): 94 s on 16 vCPUs (Intel Xeon)."]}}